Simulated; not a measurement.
{"formula": "RbLi7Si2O8", "space_group": "C2/m", "property": "phonon spectrum", "method": {"name": "harmonic phonons by finite displacements in r²SCAN", "program": "Our DFT code for the forces and phonopy 4.13 for the interpolation, with our own scripts for the force constants and sums", "known_error": "In our tests of r²SCAN, 11 of 136 crystals with a measured structure had an imaginary mode, and in 7 crystals whose lowest mode was at 20i to 73i cm⁻¹, VASP's lay within 9 cm⁻¹ of it."}, "notes": ["The force constants are from frozen waves at 6 distinct wavevectors, on a superlattice that is at least 12 Å across.", "The LO–TO splitting is from Born charges and ε∞ found by perturbation theory in our DFT code with r²SCAN.", "The optical frequencies at Γ are without the shift of the longitudinal modes.", "The zone's boundary is listed only where a wave doubles the cell.", "The dispersion's lines are in the reciprocal axes of the conventional cell, and run from Γ up to the wave that doubles the primitive cell. A point with * is interpolated, which is least sure for the lowest branches, and can make a real mode imaginary. At ζ = 0 the longitudinal modes have their shift for that direction. Only the lowest and the highest modes are listed, and … stands for the rest.", "A negative frequency is an imaginary one.", "Wavevectors q are in the reciprocal axes of the conventional cell.", "The remaining notes are on the crystal's structure and ground state.", "The gap in r²SCAN is typically 20 to 30% too narrow, by our tests."], "caution": "Some of these results are doubtful; see the notes after them.", "structure": {"cell": {"a": 15.568, "b": 6.341, "c": 7.73, "beta": 90.54}, "sites": [["Rb", "4i", 0.2446, 0, 0.4689], ["Li", "2a", 0, 0, 0], ["Li", "2b", 0, 0.5, 0], ["Li", "4i", 0.0672, 0, 0.2897], ["Li", "4i", 0.3569, 0, 0.1343], ["Li", "8j", 0.0687, 0.2542, 0.633], ["Li", "8j", 0.1843, 0.2572, 0.1322], ["Si", "4i", 0.1468, 0, 0.861], ["Si", "4i", 0.4296, 0, 0.7066], ["O", "4i", 0.0522, 0, 0.7641], ["O", "4i", 0.1279, 0, 0.0697], ["O", "4i", 0.384, 0, 0.8975], ["O", "4i", 0.467, 0, 0.2506], ["O", "8j", 0.0984, 0.2831, 0.3944], ["O", "8j", 0.1965, 0.2172, 0.8063]], "relaxed_in": "r²SCAN", "starting_structure": "a calculated one from the Materials Project"}, "values": {"has_imaginary_modes": true, "most_imaginary_frequency_cm-1": -59, "most_imaginary_at": "q = (0, 0, 1/2)", "highest_frequency_cm-1": 1006, "optical_frequencies_at_gamma_cm-1": [-16, 72, 77, 82, 85, 92, 96, 106, 107, 116, 148, 149, 156, 157, 164, 166, 170, 174, 174, 183, 195, 203, 210, 216, 223, 228, 237, 247, 248, 256, 261, 267, 277, 279, 290, 298, 310, 312, 357, 366, 376, 378, 379, 382, 385, 390, 401, 403, 406, 407, 419, 425, 438, 441, 446, 451, 457, 470, 472, 474, 476, 482, 487, 488, 497, 505, 515, 517, 530, 530, 542, 543, 545, 551, 554, 557, 562, 581, 585, 588, 589, 590, 590, 596, 597, 601, 619, 630, 635, 832, 841, 841, 848, 883, 898, 900, 901, 907, 908, 912, 918, 920, 936, 939, 944], "highest_longitudinal_frequency_at_gamma_cm-1": 1006, "frequencies_at_zone_boundary_cm-1": {"q = (0, 0, 1/2)": [-59, 18, 60, 75, 77, 82, 84, 87, 95, 113, 118, 120, 125, 130, 139, 148, 154, 168, 170, 178, 179, 190, 191, 195, 208, 210, 225, 226, 227, 240, 241, 245, 249, 264, 265, 270, 276, 285, 295, 308, 334, 349, 351, 376, 379, 382, 384, 390, 400, 401, 402, 403, 409, 432, 436, 438, 442, 455, 455, 460, 466, 473, 473, 481, 482, 484, 494, 497, 498, 508, 520, 524, 537, 546, 546, 550, 553, 560, 565, 581, 584, 585, 585, 592, 593, 601, 603, 604, 607, 616, 631, 638, 832, 841, 843, 848, 879, 895, 901, 904, 912, 912, 913, 918, 918, 934, 959, 1003], "q = (1, 0, 0)": [-20, 34, 35, 59, 72, 76, 78, 80, 82, 88, 115, 121, 127, 130, 134, 158, 160, 163, 169, 178, 181, 194, 204, 210, 216, 221, 222, 226, 228, 238, 253, 254, 256, 259, 269, 269, 276, 279, 292, 315, 323, 356, 365, 366, 369, 373, 382, 383, 386, 399, 400, 401, 408, 412, 426, 435, 445, 446, 459, 462, 462, 475, 482, 487, 489, 493, 499, 499, 511, 511, 514, 530, 536, 547, 548, 550, 552, 559, 564, 576, 579, 580, 585, 586, 590, 591, 601, 606, 615, 625, 631, 647, 834, 838, 843, 845, 887, 900, 902, 902, 906, 907, 913, 922, 925, 928, 954, 1003], "q = (1/2, 1/2, 1/2)": [21, 29, 73, 78, 85, 86, 98, 101, 126, 131, 135, 141, 144, 147, 147, 156, 165, 166, 180, 184, 189, 196, 198, 208, 209, 211, 217, 222, 225, 235, 241, 245, 247, 249, 258, 261, 266, 274, 297, 302, 326, 345, 364, 376, 380, 387, 388, 390, 398, 406, 411, 415, 418, 422, 428, 431, 447, 456, 457, 459, 470, 471, 475, 479, 485, 486, 495, 502, 503, 512, 514, 519, 521, 532, 536, 545, 552, 553, 555, 555, 578, 582, 583, 586, 603, 604, 608, 613, 614, 627, 638, 640, 840, 841, 844, 848, 883, 884, 892, 896, 900, 903, 905, 906, 945, 959, 973, 993], "q = (1, 0, 1/2)": [36, 65, 70, 72, 74, 76, 83, 83, 92, 107, 122, 125, 131, 148, 150, 151, 155, 157, 166, 170, 187, 196, 198, 199, 204, 212, 212, 214, 227, 230, 236, 249, 254, 258, 270, 272, 280, 280, 285, 311, 337, 354, 364, 373, 374, 378, 380, 385, 386, 390, 391, 399, 414, 419, 441, 443, 445, 454, 458, 458, 462, 468, 473, 476, 490, 498, 500, 507, 508, 515, 517, 519, 546, 549, 552, 553, 557, 558, 560, 571, 575, 578, 587, 587, 593, 596, 603, 610, 613, 614, 629, 644, 835, 835, 844, 848, 883, 889, 898, 900, 903, 904, 917, 918, 939, 954, 959, 984], "q = (1/2, 1/2, 0)": [38, 46, 74, 76, 83, 86, 101, 107, 109, 118, 130, 132, 138, 141, 147, 152, 164, 165, 172, 180, 182, 195, 196, 205, 206, 214, 220, 225, 228, 237, 244, 247, 259, 260, 264, 266, 274, 281, 283, 293, 310, 347, 361, 374, 376, 388, 391, 398, 400, 401, 416, 417, 420, 420, 430, 435, 447, 453, 464, 465, 466, 470, 474, 477, 481, 484, 492, 493, 501, 514, 516, 517, 521, 526, 539, 543, 549, 555, 560, 562, 572, 573, 585, 595, 601, 606, 606, 612, 624, 624, 630, 641, 839, 842, 844, 847, 884, 891, 896, 900, 903, 903, 908, 911, 933, 960, 971, 988]}, "dispersion_cm-1": {"(ζ, 0, 0)": {"ζ = 0": [-16, 0, 0, 0, 72, 77, 82, 85, 92, 106, 107, 115, 116, 148, 149, 156, 157, "…", 919, 920, 936, 944, 1006], "ζ = 1/2*": [-11, 38, 40, 53, 61, 70, 76, 82, 86, 94, 98, 115, 136, 143, 150, "…", 921, 926, 929, 950, 1004], "ζ = 1": [-20, 34, 35, 59, 72, 76, 78, 80, 82, 88, 115, 121, 127, 130, 134, "…", 922, 925, 928, 954, 1003]}, "(0, ζ, 0)": {"ζ = 0": [-15, 0, 0, 0, 72, 81, 82, 85, 92, 96, 106, 107, 126, 148, 149, 156, 159, "…", 920, 936, 939, 944, 999], "ζ = 1/2*": [16, 66, 72, 73, 85, 88, 96, 103, 107, 121, 128, 130, 141, 147, 150, "…", 909, 937, 952, 980, 984], "ζ = 1": [-20, 34, 35, 59, 72, 76, 78, 80, 82, 88, 115, 121, 127, 130, 134, "…", 922, 925, 928, 954, 1003]}, "(0, 0, ζ)": {"ζ = 0": [-16, 0, 0, 0, 72, 77, 82, 85, 96, 106, 107, 114, 116, 148, 149, 156, 157, "…", 919, 920, 939, 944, 1006], "ζ = 1/4*": [-45, 39, 41, 55, 72, 74, 83, 87, 88, 100, 111, 117, 134, 139, 150, "…", 919, 923, 933, 954, 1004], "ζ = 1/2": [-59, 18, 60, 75, 77, 82, 84, 87, 95, 113, 118, 120, 125, 130, 139, "…", 918, 918, 934, 959, 1003]}}, "density_of_states": {"bin_width_cm-1": 100, "percent_of_modes": [7, 14, 15, 9, 17, 16, 6, 0, 7, 8, 0], "percent_imaginary": 0.4}, "mean_frequency_cm-1": null, "zero_point_energy_meV_per_atom": null, "vibrational_entropy_J_per_K_mol_atoms": null, "isochoric_heat_capacity_J_per_K_mol_atoms": null}, "ground_state": {"method": "r²SCAN", "program": "our DFT code", "energy_above_hull_meV_per_atom": 0, "magnetic_order": "none"}, "notes_on_the_results": {"notes": ["There are imaginary modes at 3 of the 6 wavevectors that were calculated. The lowest calculated mode is 59i cm⁻¹ at q = (0, 0, 1/2). It has 54% of its kinetic energy on Li and 44% on O. Li moves furthest. So the crystal would distort at 0 K, unless zero-point motion prevents it. Heat can make such a structure stable, which harmonic phonons can't show.", "The sums over the modes don't count as values, since they need every mode to be real. With every imaginary mode, which is 0.4% of all, taken as a real one of the same size, the sums over the zone give a mean frequency of 436 cm⁻¹, a zero-point energy of 81.1 meV per atom, and at 298 K an entropy of 16.8 and a heat capacity of 17.2 J/(K·mol of atoms). The lowest gap in the spectrum runs from 647 to 832 cm⁻¹."]}, "run_times": {"this_property": ["Our DFT code, r²SCAN single point, 279 runs: from 9 s (36 atoms, 48 k-points) to 33 s (72 atoms, 24 k-points) on 16 vCPUs (AMD EPYC), summing to 90 min.", "Our DFT code, r²SCAN DFPT permittivity and Born charges with their ground state (36 atoms, 30 k-points, further k-points of its own for the field's response): 20 s on 16 vCPUs (AMD EPYC).", "phonopy, phonon spectrum and thermal properties from given force constants (36 atoms): 18 s on 4 vCPUs (AMD EPYC).", "phonopy, phonon density of states from given force constants (36 atoms): 8 s on 4 vCPUs (AMD EPYC).", "phonopy, phonon dispersion from given force constants (36 atoms): 3 s on 4 vCPUs (AMD EPYC).", "Together these used 24 vCPU-hours."]}}